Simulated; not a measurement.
{"material": "amorphous Zr₅₀Hf₃₀La₂₀ oxide", "nominal_atomic_percent": {"Hf": 10.34, "La": 6.9, "O": 65.52, "Zr": 17.24}, "how_its_cells_were_made": "The learned potential PET-MAD-S 1.6 cooled 6 melts of about 98 atoms (starting temperature 4200 to 4500 K) at 94 to 280 K/ps, with its pressure corrected to DFT's, to 45% of their starting temperature, and then to 300 K in a few ps. VASP, in r²SCAN+rVV10 without spin, then relaxed each glass's atoms and volume at 0 K. Springs kept the hot anions from pairing. So fast a quench leaves more disorder than a real glass has, and the composition may really crystallise or unmix.", "cell": "Number 3 of 5. One cell's values scatter about the glass's.", "atoms_in_the_cell": {"Hf": 11, "La": 6, "O": 65, "Zr": 17}, "structure": {"method": "A learned potential's quench, last relaxed in r²SCAN+rVV10 by our DFT code.", "cubic_cell_side_angstrom": 10.844, "positions_angstrom": {"Hf": [[4.92, 6.81, 2.48], [4.04, 9.92, 0.5], [10.34, 0.72, 3.97], [0.32, 8.78, 1.59], [7.41, 10.07, 2.04], [2.9, 5.0, 0.9], [10.06, 4.46, 5.02], [7.51, 4.43, 10.09], [2.52, 9.34, 4.35], [8.13, 10.04, 5.52], [10.61, 9.37, 8.48]], "La": [[5.57, 7.77, 5.73], [5.22, 6.97, 9.63], [1.11, 1.7, 6.59], [6.92, 10.62, 8.85], [2.36, 6.05, 6.55], [5.18, 0.8, 4.48]], "O": [[2.91, 2.44, 8.02], [7.12, 9.15, 7.03], [4.85, 5.55, 0.94], [3.79, 10.04, 5.97], [5.79, 4.62, 9.14], [8.87, 8.07, 8.86], [6.62, 9.79, 4.12], [0.29, 10.7, 2.35], [3.39, 5.43, 2.97], [6.3, 2.73, 3.45], [4.26, 9.64, 9.35], [5.49, 1.62, 9.56], [1.67, 8.15, 5.85], [3.35, 2.82, 1.93], [8.15, 7.46, 5.13], [6.26, 5.86, 3.77], [8.15, 2.31, 8.74], [3.96, 7.63, 7.51], [10.14, 6.15, 3.9], [3.77, 3.49, 10.33], [8.29, 1.2, 0.91], [8.63, 4.69, 2.29], [1.15, 5.28, 8.29], [4.04, 2.91, 4.8], [1.34, 10.65, 8.08], [1.34, 6.61, 1.05], [4.6, 8.15, 1.01], [0.24, 2.35, 8.84], [5.58, 0.3, 1.45], [7.03, 9.28, 10.73], [6.54, 6.61, 7.48], [9.42, 3.64, 10.71], [4.0, 7.98, 3.9], [9.49, 0.9, 5.92], [10.23, 6.18, 6.38], [6.71, 3.28, 0.77], [4.49, 5.42, 5.85], [9.73, 2.77, 3.77], [3.36, 10.74, 3.08], [6.99, 0.79, 6.25], [1.23, 4.19, 10.62], [9.36, 10.77, 9.19], [9.58, 9.49, 4.15], [10.81, 8.52, 10.4], [3.1, 6.18, 10.0], [7.38, 6.28, 10.7], [3.23, 1.02, 0.16], [2.12, 9.64, 0.96], [10.17, 5.96, 10.16], [6.02, 3.07, 6.76], [9.79, 8.93, 6.69], [1.06, 8.27, 3.4], [8.51, 5.03, 8.33], [8.27, 0.69, 3.33], [7.05, 7.93, 2.25], [7.97, 4.16, 5.36], [1.27, 4.2, 5.28], [1.1, 4.32, 2.3], [1.36, 1.91, 3.62], [1.45, 8.1, 8.37], [0.64, 1.52, 0.39], [9.64, 7.07, 1.66], [1.07, 10.7, 5.08], [10.07, 3.37, 6.77], [9.17, 9.46, 1.34]], "Zr": [[8.03, 2.65, 2.46], [1.19, 6.74, 9.84], [2.0, 2.42, 9.93], [10.49, 5.14, 1.26], [4.82, 3.06, 8.41], [8.17, 6.55, 3.21], [5.74, 4.18, 5.02], [10.35, 4.31, 8.73], [8.61, 7.91, 0.01], [1.96, 0.92, 1.93], [8.12, 2.48, 6.72], [2.48, 3.69, 3.7], [9.63, 1.56, 10.33], [4.99, 2.25, 0.73], [10.59, 7.91, 5.03], [8.42, 6.96, 7.24], [2.98, 9.35, 7.73]]}}, "density": {"method": "The volume that VASP's r²SCAN+rVV10 gave after the learned potential's quench.", "known_error": "It was 4% from the measured density (root mean square) in 45 oxide glasses and dense films.", "g_per_cm3": 7.02}, "thermal_conductivity": {"method": "Calculated by the harmonic theory of Allen and Feldman, in r²SCAN+rVV10 without spin, by our plane-wave PAW DFT code. That relaxed the cell's atoms again at its volume, to 0.003 eV/Å, and found its force constants by perturbation theory, at 500 eV and Γ. They were interpolated to 4×4×4 wavevectors, with the long-ranged forces of the Born charges. A mode's diffusivity sums its couplings to the others by the heat flux, and we gave that sum's delta function a Gaussian's standard deviation of 1.1 meV, which is four spacings of the lower half of the modes. The modes have Bose–Einstein statistics, and the structure is frozen at every temperature. Anharmonicity, the long free paths of sound waves, any electrons' heat and a film's interfaces are left out.", "known_error": "It usually reads low, and it failed its check on films. For about 55 bulk oxide glasses at room temperature, it gave a median 0.8 of the measured value, and 0.65 to 1.1 for eight in ten. About a quarter of those were measured as diffusivities, which we multiplied by our own heat capacities. For 19 oxide and nitride films the median was 0.8 too, but that range was 0.5 to 1.6, and it predicted the changes between one laboratory's films no better than assuming none. In–Zn and In–Ga–Zn oxides read 0.45 to 0.75, and no oxide of Hf or Zr could be checked. Other temperatures are nearly unchecked, and the cold values can be much lower still, as Si₃N₄'s was at 100 K.", "at_300_k_w_per_m_k": 0.878, "along_x_y_and_z_at_300_k_w_per_m_k": [0.914, 0.859, 0.862], "by_temperature_w_per_m_k": {"100 K": 0.434, "150 K": 0.606, "200 K": 0.731, "250 K": 0.818, "300 K": 0.878, "400 K": 0.953, "500 K": 0.993, "600 K": 1.02}}, "dielectric_response": {"method": "Perturbation theory in r²SCAN+rVV10 by our DFT code, on a shifted 2×2×2 mesh, with the ions' part from the harmonic modes at Γ. One soft mode can dominate that part in a cell.", "known_error": "These weren't themselves checked against measurements. In 356 oxide cells both constants were a median 2% above those of a method in VASP, whose static constant erred by about 25% against measured oxides. That one was 1.6 to 1.8 times too high for five of nine films with much La or Zr, and only 0.4 to 0.6 of the four highest measured constants, those of Nb₂O₅, SrTa₂O₆, LaLuO₃ and a bismuth borate.", "electronic_dielectric_constant": 4.59, "static_dielectric_constant": 25.4, "mean_born_charges_e": {"Hf": 5.08, "La": 4.42, "O": -2.58, "Zr": 5.01}}, "notes_on_the_results": {"remarks": ["1 of the 6 melts showed Bragg peaks at first, and ended amorphous only when cooled again, faster.", "One melt gave no relaxation. The relaxation stalled."]}, "run_times": ["r²SCAN+rVV10 relaxation, perturbation theory with a field and Allen–Feldman sums in our DFT code (99 atoms): 758 s on 16 vCPUs (AMD EPYC)."]}